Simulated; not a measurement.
{"formula": "Sr6Co5O15", "space_group": "C2", "property": "surface energy and band edges", "of": {"face": "(0 0 1)", "terminations": ["half a plane of O, with Sr at 0.22 Å, Co at 0.31 Å, O at 0.44 Å, O at 0.90 Å, O at 1.31 Å, Sr at 1.39 Å, Co at 1.69 Å, O at 2.09 Å, SrO at 2.37 Å, O at 2.65 Å, Co at 3.05 Å, Sr at 3.35 Å, O at 3.43 Å, O at 3.84 Å, O at 4.30 Å, Co at 4.43 Å, Sr at 4.52 Å, 2 O at 4.76 Å and O at 5.40 Å beneath it as cut", "half a plane of O, with O at 0.62 Å, SrCo at 1.02 Å, O at 1.43 Å, 2 O at 2.07 Å and Sr at 2.31 Å beneath it as cut"]}, "method": {"name": "r²SCAN+U (U = 2.3 eV on Co) on a slab", "program": "dft"}, "notes": ["The cut leaves half of one plane on each side, and a face that ends in a whole plane can have very different values.", "The cut breaks 16.9 Sr–O (2.47 to 2.70 Å) and 6.3 Co–O (1.83 to 1.86 Å) bonds per nm², for the two new faces together.", "The slab's two sides differ, so its energy and stress are their means, and any pair of numbers is in the order of the terminations.", "In the slab, the orbitals that have a U started from the crystal's own filling. The free atoms were slightly shaken. The outer ions' other fillings weren't searched, and one may lie lower.", "The slab is bare and stoichiometric. A learned potential (PET-OMat) chose its cut and starting positions, from which r²SCAN+U relaxed it, with its middle held.", "The remaining notes are on the crystal's structure and ground state.", "In our tests on oxides, the gap in r²SCAN with a U missed measured ones by 0.5 eV on average, and was about as often too wide as too narrow.", "r²SCAN+U can choose the wrong magnetic order, or give one to a crystal that really has none.", "With a U, an order of the d orbitals can distort a crystal far more than it really does."], "caution": "Some of these results are doubtful; see the notes after them.", "structure": {"cell": {"a": 9.965, "b": 9.523, "c": 6.892, "beta": 93.07}, "sites": [["Sr", "2a", 0, 0, 0], ["Sr", "2b", 0, 0.8281, 0.5], ["Sr", "4c", 0.1531, 0.2977, 0.8125], ["Sr", "4c", 0.1815, 0.4617, 0.3575], ["Co", "2a", 0, 0.6371, 0], ["Co", "4c", 0.0984, 0.1423, 0.4008], ["Co", "4c", 0.2036, 0.6414, 0.7998], ["O", "2b", 0, 0.2971, 0.5], ["O", "4c", 0.0408, 0.5372, 0.78], ["O", "4c", 0.077, 0.064, 0.6544], ["O", "4c", 0.0819, 0.7832, 0.8515], ["O", "4c", 0.1231, 0.2301, 0.1557], ["O", "4c", 0.1891, 0.6048, 0.059], ["O", "4c", 0.193, 0.99, 0.2865], ["O", "4c", 0.2218, 0.7085, 0.5404]], "relaxed_in": "r²SCAN+U (U = 2.3 eV on Co)", "starting_structure": "a calculated one from the Materials Project", "slab": {"atoms": 52, "thickness_A": 13.8, "surface_cell": {"a": 6.89, "b": 6.89, "gamma": 92.6}}}, "values": {"mean_surface_energy_J_per_m2": null, "ionisation_energy_eV": null, "electron_affinity_eV": null}, "ground_state": {"method": "r²SCAN+U", "program": "dft", "energy_above_hull_meV_per_atom": 0, "magnetic_order": "ferrimagnetic", "kind_of_order_is_decided_in_this_method": false}, "notes_on_the_results": {"notes": ["The slab, or the cell that it's set against, may not have kept the crystal's state of spins and orbitals. So its figures are unreliable, and none is given as a value.", "The remaining notes are on the crystal's structure and ground state.", "The crystal's relaxation began in space group R32 with 26 atoms in the primitive cell, and didn't keep that symmetry.", "The magnetic order is undecided, since the lowest states are too close to rank with confidence."], "on_the_method": {"known_error": "None applies, since it gives no value."}}, "run_times": {"this_property": ["The learned potential PET-OMat, first guess at the structure, which DFT may not use (26 atoms): 10 s on 4 vCPUs (Intel Xeon).", "The learned potential PET-OMat, screening and relaxations of candidate slabs, 4 runs: from 75 s (at most 96 atoms, 1 face) to 5.8 min (at most 200 atoms, 5 faces) on 16 vCPUs, summing to 13 min.", "r²SCAN+U relaxation in a fixed cell, 7 runs (spin-polarised): from 52 s (26 atoms, 36 k-points, 6 steps) to 8.0 min (78 atoms, 6 k-points, cell with vacuum, 10 steps) on 16 vCPUs (AMD EPYC), summing to 30 min.", "r²SCAN+U single point, 13 runs (spin-polarised): from 16 s (26 atoms, 36 k-points) to 5.5 min (78 atoms, 9 k-points, cell with vacuum) on 16 vCPUs (AMD EPYC), summing to 28 min.", "r²SCAN+U single point with band energies (78 atoms, 25 k-points, bands at 20 k-points, spin-polarised, cell with vacuum): 7.1 min on 16 vCPUs (AMD EPYC).", "r²SCAN+U single point with band energies (26 atoms, 3×3×3 k-mesh, bands at 1 k-point, spin-polarised): 42 s on 4 vCPUs (AMD EPYC).", "HSE06 single point with band energies (26 atoms, 3×3×3 k-mesh, bands at 3 k-points, spin-polarised): 20 min on 16 vCPUs (AMD EPYC).", "HSE06 single point, with its SCF unconverged, 2 runs (52 atoms, 9 k-points, spin-polarised, cell with vacuum): 8.2 to 21 min each on 16 vCPUs (AMD EPYC).", "r²SCAN+U single point, with its SCF unconverged (78 atoms, 9 k-points, spin-polarised, cell with vacuum): 30 min on 16 vCPUs (AMD EPYC).", "r²SCAN+U single point, unfinished (78 atoms, 9 k-points, spin-polarised, cell with vacuum): 7.5 h on 32 vCPUs (AMD EPYC).", "Together these used 282 vCPU-hours.", "These runs were for 5 cuts of its faces together."]}}